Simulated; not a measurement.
{"conductor": "TaC (rock salt)", "boundary": "Σ59 (553)[1-10] symmetric tilt boundary", "disorientation_deg": 46.0, "series": ["The resistance of grain boundaries in TaC (rock salt): symmetric tilt about [1-10]", "The resistance of the Σ59 (553)[1-10] symmetric tilt boundary in cubic conductors"], "method": "Landauer transmission at zero bias between two semi-infinite perfect crystals, from plane-wave PAW DFT in our DFT code, in r²SCAN, PBEsol, LAK (the meta-GGA of Lebeda, Aschebrock and Kümmel) and PBEsol+SOC (with spin–orbit coupling), all on one structure. The junction's potential comes from a slab of 167 atoms, with about 15 Å or more of each crystal, k-points that span 57 Å or more, Fermi–Dirac occupations at 300 K and no search for lower electronic states. Each crystal's potential comes from a bulk run of its own. The plane waves fade out smoothly around 390 eV in r²SCAN, 390 eV in PBEsol, 570 eV in LAK and 390 eV in PBEsol+SOC. The conductance per area, G, is averaged over the electrons' energies at 300 K, with the atoms at rest, and is summed over 518 inequivalent k-points in r²SCAN, which the program refined. With G₁ and G₂ the perfect crystals' ballistic conductances, the specific resistance is 1/G − (1/G₁ + 1/G₂)/2, a formula that takes the arriving electrons' directions to be randomised. 1 fΩ m² is 10⁻¹⁵ Ω m². In r²SCAN, PBEsol, LAK and PBEsol+SOC we left out the program's second self-consistent run, at 300 K and on refined k-points.", "structure_found_by": "The clean boundary is flat, ordered and at 0 K. 1,069 trials on interatomic potentials, ranked by the learned potential PET-MAD, proposed its forms, at the crystal's own composition. r²SCAN relaxed the best in a periodic bicrystal, whose boundaries are about 12 Å apart, and this is the lowest that ended soundly, or the simplest that ties with it. It was then set between two perfect crystals at r²SCAN's lattice, which were held at the offset of that bicrystal's grains, and r²SCAN relaxed the 19 Å between them again, in a slab with about 7 Å or more of each.", "tests": "On 15 ordered grain boundaries in 11 conductors, 25 Å of each crystal in the slab changed the resistance by at most 0.5%. Relaxing a region about 10 Å thicker around each of those boundaries changed its resistance by at most 2%. As a second code, SIESTA with TBtrans repeated 200 of our smaller ordered boundaries in PBEsol, on the same structures and by the same formula. Of those, 95 had a guest, and 183 were drawn at random. It gave no result on 2 more. Our DFT code's whole resistance differed from SIESTA's by a median 1.3%, and by at most 20%.", "lab_check": "We found no usable measurement of the resistance of a boundary or fault in such a compound. On elemental metals' clean boundaries this method missed its lab check, as in earlier studies, since real polycrystals resisted up to several times as much.", "doubts": ["Some of these results are doubtful; see the notes after them."], "results": {"r²SCAN": {"specific_resistance_fOhm_m2": 1.25, "conductance_per_fOhm_m2": 0.4683, "perfect_crystal's_ballistic_conductance_per_fOhm_m2": 1.13, "percent_of_channels_reflected": 58.6, "program's_estimate_of_the_k_sum's_error_in_the_conductance_percent": 0.7}, "PBEsol": {"specific_resistance_fOhm_m2": 1.22, "conductance_per_fOhm_m2": 0.4741, "perfect_crystal's_ballistic_conductance_per_fOhm_m2": 1.13, "percent_of_channels_reflected": 58.0, "program's_estimate_of_the_k_sum's_error_in_the_conductance_percent": 0.7}, "LAK": {"specific_resistance_fOhm_m2": 1.26, "conductance_per_fOhm_m2": 0.4658, "perfect_crystal's_ballistic_conductance_per_fOhm_m2": 1.13, "percent_of_channels_reflected": 58.9, "program's_estimate_of_the_k_sum's_error_in_the_conductance_percent": 0.8}, "PBEsol+SOC": {"specific_resistance_fOhm_m2": 1.23, "conductance_per_fOhm_m2": 0.472, "perfect_crystal's_ballistic_conductance_per_fOhm_m2": 1.12, "percent_of_channels_reflected": 58.0, "program's_estimate_of_the_k_sum's_error_in_the_conductance_percent": 0.7}}, "range_across_methods_as_percent_of_their_mean": 3.4, "resistivity_that_one_such_boundary_across_a_line_every_10_nm_would_add_uOhm_cm": {"r²SCAN": 12.5, "PBEsol": 12.2, "LAK": 12.6, "PBEsol+SOC": 12.3}, "copper_calculated_likewise": {"boundary": "Σ5 (210)[001] symmetric tilt boundary", "specific_resistance_fOhm_m2": {"r²SCAN": 0.142, "PBEsol": 0.14, "LAK": 0.146}, "this_boundary's_over_that": {"r²SCAN": 8.8, "PBEsol": 8.7, "LAK": 8.6}}, "the_boundary": {"about": "In r²SCAN, for the clean boundary in the periodic bicrystal. A bond joins unlike atoms within 2.79 Å. An atom is disturbed if its neighbours lie, as a root mean square, over a tenth of the shortest bond from their places in either grain.", "lattice_constants_A": [4.462, 4.462, 4.462], "energy_J_m2": 2.18, "excess_volume_A3_per_A2": 0.29, "repeat's_area_A2": 38.2, "the_boundary's_plane_is": "a mirror", "disturbed_atoms_per_nm2": 44.5, "net_bonds_missing_per_nm2": 10.5, "shortest_distances_A": {"bicrystal": {"C–C": 1.46, "C–Ta": 2.09, "Ta–Ta": 2.63}, "bulk": {"C–C": 3.16, "C–Ta": 2.23, "Ta–Ta": 3.16}}}, "its_electrons": {"method": "r²SCAN", "percent_reflected_at_0.15_eV_below_the_Fermi_level_at_it_and_0.15_eV_above": [58, 59, 59], "least_and_most_Bader_charge_e": {"between_the_crystals": {"Ta": [1.37, 2.05], "C": [-2.02, -1.24]}, "in_the_lower_crystal": {"Ta": 2.01, "C": -2.01}}}, "structure": {"repeat_in_the_plane_A": [[3.155, 0.0, 0.0], [1.5775, 12.1171, 0.0]], "lower_crystal": {"fills_the_heights_below_A": 3.192, "vectors_A": [[-3.155, 0.0, 0.0], [1.5775, -12.1171, 0.0], [-1.5775, 2.6699, 0.5809]], "atoms_A": [["Ta", 1.578, 0.0, 6.242], ["C", 1.578, -0.821, 10.018]]}, "atoms_between_A": [["Ta", 3.155, 10.889, 3.344], ["C", 1.578, 6.159, 3.617], ["Ta", 3.155, 1.441, 3.911], ["C", 3.155, 8.828, 4.201], ["Ta", 1.578, 4.104, 4.481], ["C", 1.578, 11.503, 4.792], ["Ta", 3.155, 6.763, 5.061], ["C", 1.578, 2.057, 5.376], ["Ta", 1.578, 9.429, 5.635], ["C", 3.155, 4.727, 5.953], ["Ta", 1.578, -0.001, 6.24], ["C", 1.578, 7.386, 6.53], ["Ta", 3.155, 2.683, 6.819], ["C", 3.155, 10.06, 7.09], ["Ta", 1.578, 5.342, 7.436], ["C", 3.155, 0.621, 7.681], ["Ta", 3.155, 8.021, 7.979], ["C", 1.578, 3.294, 8.278], ["Ta", 1.578, 10.639, 8.562], ["C", 3.155, 5.952, 8.867], ["Ta", 1.578, 1.272, 9.117], ["C", 1.578, 8.637, 9.457], ["Ta", 3.155, 3.84, 9.776], ["C", 3.155, 11.28, 9.953], ["Ta", 1.578, 6.61, 10.244], ["C", 3.155, 1.885, 10.749], ["Ta", 3.155, 9.283, 10.95], ["C", 1.578, 4.464, 11.136], ["Ta", 1.578, 11.952, 11.171], ["C", 3.155, 7.203, 11.757], ["C", 1.578, 9.99, 12.484], ["Ta", 3.155, 5.143, 12.484], ["Ta", 1.578, 2.571, 12.484], ["C", 3.155, 7.203, 13.212], ["Ta", 1.578, 11.952, 13.797], ["C", 1.578, 4.464, 13.833], ["Ta", 3.155, 9.283, 14.019], ["C", 3.155, 1.885, 14.219], ["Ta", 1.578, 6.61, 14.725], ["C", 3.155, 11.28, 15.016], ["Ta", 3.155, 3.84, 15.193], ["C", 1.578, 8.637, 15.511], ["Ta", 1.578, 1.272, 15.851], ["C", 3.155, 5.952, 16.101], ["Ta", 1.578, 10.639, 16.406], ["C", 1.578, 3.294, 16.691], ["Ta", 3.155, 8.021, 16.99], ["C", 3.155, 0.621, 17.287], ["Ta", 1.578, 5.342, 17.532], ["C", 3.155, 10.06, 17.879], ["Ta", 3.155, 2.683, 18.149], ["C", 1.578, 7.386, 18.439], ["Ta", 1.578, -0.001, 18.728], ["C", 3.155, 4.727, 19.016], ["Ta", 1.578, 9.429, 19.333], ["C", 1.578, 2.057, 19.593], ["Ta", 3.155, 6.763, 19.907], ["C", 1.578, 11.503, 20.177], ["Ta", 1.578, 4.104, 20.487], ["C", 3.155, 8.828, 20.768], ["Ta", 3.155, 1.441, 21.057], ["C", 1.578, 6.159, 21.351], ["Ta", 3.155, 10.889, 21.625]], "upper_crystal": {"fills_the_heights_above_A": 21.776, "vectors_A": [[3.155, 0.0, 0.0], [-1.5775, 12.1171, 0.0], [1.5775, -2.6699, 0.5809]], "atoms_A": [["Ta", 1.578, 0.0, 18.726], ["C", 1.578, 0.821, 22.502]]}}, "notes_on_the_results": {"doubts": ["In the transmission's longer slab r²SCAN leaves a force of 0.27 eV/Å on a relaxed atom."]}, "run_times": ["r²SCAN relaxation between two leads, in our DFT code (111 atoms): 1,409 s on 32 vCPUs (Intel Xeon).", "r²SCAN transmission in our DFT code (167 atoms): 106 s on one H100.", "PBEsol transmission in our DFT code (167 atoms): 103 s on one H100.", "LAK transmission in our DFT code (167 atoms): 125 s on one H100.", "PBEsol+SOC transmission in our DFT code (167 atoms): 541 s on one H100."]}